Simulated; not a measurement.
{"formula": "La2Rh6Sb", "space_group": "C2/m", "property": "electric field gradients and quadrupole couplings", "method": {"name": "r²SCAN", "program": "dft", "known_error": "In our tests on 74 crystals, 83 quadrupole couplings of various elements lay typically 10% from the measured ones, and within 25% four times in five, though small ones can be far off."}, "notes": ["The gradients are for atoms at rest. Vzz is the tensor's principal value of largest size. A coupling is the size of eQVzz/h, for the isotope's tabulated quadrupole moment Q (Stone, IAEA, INDC(NDS)-0833, 2021). A site's number counts its element's sites in the structure's order.", "Spin–orbit coupling is left out, which can move the gradients at and beside Sb. In our tests it moved some heavy elements' by next to nothing, and Bi's in Bi₂Se₃ by over half."], "caution": "Some of these results are doubtful; see the notes after them.", "structure": {"cell": {"a": 9.719, "b": 5.648, "c": 6.393, "beta": 103.72}, "sites": [["La", "4i", 0.3632, 0, 0.1842], ["Rh", "4i", 0.1114, 0, 0.6626], ["Rh", "8j", 0.1431, 0.259, 0.3263], ["Sb", "2a", 0, 0, 0]], "relaxed_in": "r²SCAN", "starting_structure": "a calculated one from the Alexandria database"}, "values": {"sites": {"La": {"Vzz_1e21_V_per_m2": 3.25, "asymmetry": 0.75, "isotope": "139La", "quadrupole_coupling_size_MHz": 16.2, "highest_NQR_line_MHz": 3.26}, "Rh1": {"Vzz_1e21_V_per_m2": -4.51, "asymmetry": 0.52}, "Rh2": {"Vzz_1e21_V_per_m2": 6.43, "asymmetry": 0.74}, "Sb": {"Vzz_1e21_V_per_m2": -7.78, "asymmetry": 0.17, "Vzz_axis": "towards a neighbouring Rh", "isotope": "121Sb", "quadrupole_coupling_size_MHz": 102, "highest_NQR_line_MHz": 30.5}}}, "ground_state": {"method": "r²SCAN", "program": "dft", "energy_above_hull_meV_per_atom": 37, "magnetic_order": "none"}, "notes_on_the_results": {"notes": ["By Löwdin's projections, Sb's p orbital along the axis of Vzz holds 1.14 electrons, and the two across it 1.08 each on average. These counts move charge from anions to cations, so they compare only between sites with like neighbours, and to about 0.03 electron. In our tests an imbalance of under 0.2 electron followed the gradient poorly.", "At La, Rh1 and Rh2, a coarser mesh of k-points may change the gradient by up to a quarter, or by 0.04 × 10²¹ V/m² where it is small."]}, "run_times": {"this_property": ["r²SCAN single point with electric field gradients, 2 runs (9 atoms): 21 s (1,200 k-points) and 48 s (2,475 k-points) on 16 vCPUs (AMD EPYC).", "r²SCAN single point (9 atoms, 540 k-points): 17 s on 16 vCPUs (AMD EPYC).", "Together these used 23 vCPU-minutes."]}}